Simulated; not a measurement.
{"formula": "Ba2Ni2Zn", "space_group": "C2/m", "property": "electric field gradients and quadrupole couplings", "method": {"name": "r²SCAN+rVV10", "program": "our DFT code", "known_error": "In our tests on 74 crystals, none a known magnet or with a U, 83 quadrupole couplings lay typically 10% from the measured ones, but small ones can be far off, and in four salts with nearly degenerate d orbitals Fe's Mössbauer splittings were mostly 1.6 to 3 times too large."}, "notes": ["The gradients are for atoms at rest. Vzz is the tensor's principal value of largest size. A coupling is the size of eQVzz/h, for the isotope's tabulated quadrupole moment Q (Stone, IAEA, INDC(NDS)-0833, 2021).", "The gradient at Ni is less sure than the known error says. In our repeats of gradients over 0.3 × 10²¹ V/m² that passed our other checks, our DFT code's and VASP's sizes differed by over a quarter at 17 of 48 sites of Ni and 12 of 44 of Ir, against 4% of all others.", "The gradients are those of the magnetic state, whose order, uneven filling of the orbitals or slight distortion can give a site a gradient or an asymmetry that the structure's symmetry forbids. Where it makes a site's atoms differ, the largest is given. An NQR line leaves out the hyperfine field of that order, which would split it."], "caution": "Some of these results are doubtful; see the notes after them.", "values": {"sites": {"Ba": {"Vzz_1e21_V_per_m2": -7.27, "asymmetry": 0.48, "isotope": "137Ba", "quadrupole_coupling_size_MHz": 41.5, "highest_NQR_line_MHz": 21.5}, "Ni": {"Vzz_1e21_V_per_m2": 4.94, "asymmetry": 0.02, "isotope": "61Ni", "quadrupole_coupling_size_MHz": 19.4, "highest_NQR_line_MHz": 9.68}, "Zn": {"Vzz_1e21_V_per_m2": 9.0, "asymmetry": 0.0, "Vzz_axis": "at 83° to its shortest bond (to Ni)", "isotope": "67Zn", "quadrupole_coupling_size_MHz": 26.6, "highest_NQR_line_MHz": 7.97}}}, "structure": {"cell": {"a": 7.312, "b": 4.234, "c": 9.72, "beta": 109.36}, "sites": [["Ba", "4i", 0.2134, 0, 0.7227], ["Ni", "4i", 0.348, 0, 0.0334], ["Zn", "2a", 0, 0, 0]], "relaxed_in": "r²SCAN+rVV10", "starting_structure": "a calculated one from the Alexandria database"}, "ground_state": {"method": "r²SCAN+rVV10", "program": "our DFT code", "energy_above_hull_meV_per_atom": null, "magnetic_order": "antiferromagnetic"}, "notes_on_the_results": {"notes": ["At Ba and Ni, a coarser mesh of k-points may change the gradient by up to a quarter, or by 0.04 × 10²¹ V/m² where it is small.", "The remaining notes are on the crystal's structure and ground state.", "The crystal's relaxation began in space group R-3m with 5 atoms in the primitive cell, and didn't keep that symmetry.", "Each spin is spread over several atoms or lies between them. The spin density's absolute value adds up to 0.76 μB per formula unit, and the moments within atomic spheres, without their signs, to 0.09. The state that counts as parallel spins has a net moment of 0.99 μB per formula unit. DFT often gives a metal weak moments that the real one lacks, so this one's may not be real.", "Against the structure on which the magnetic orders were first compared, the lowest one's relaxation strains the crystal by up to 9.2% and shifts atoms by up to 0.47 Å."]}, "run_times": {"this_property": ["Our DFT code, r²SCAN+rVV10 single point with electric field gradients, 2 runs (10 atoms, spin-polarised): 3.2 min (1,500 k-points) and 5.3 min (756 k-points) on 16 vCPUs (Intel Xeon)."]}}